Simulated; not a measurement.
{"formula": "CuAsTe", "space_group": "Pnma", "property": "shifts of the vibrations at Γ with pressure", "method": {"name": "harmonic modes at Γ, from force constants by perturbation theory in r²SCAN, in cells with 2% less and more volume, with the shape and atoms relaxed", "program": "The DFT code, with our own scripts for the modes and their slopes", "known_error": "In our only test on a metal, Sb, the slope was nearly twice the measured one, while in 14 insulators without moments, half of 62 measured slopes, all under 10 cm⁻¹ per GPa, were met within 0.4."}, "notes": ["A Grüneisen parameter is −d ln ν/d ln V, and a slope is that times the frequency over the bulk modulus, both at zero pressure and 0 K.", "Under 50 cm⁻¹ neither a Grüneisen parameter nor a slope counts as a value, since a small error in the forces can change them much.", "In our tests, two codes' Grüneisen parameters differed by up to 0.15 for lines above 170 cm⁻¹, and mostly by up to 0.4 for those from 90 to 150, and none under 90 was compared. For a line near 90 cm⁻¹ that pressure softens fast, they were −5.9 and −4.4.", "In our tests on 20 non-magnetic metals in r²SCAN, 1.5 times the k-points along each axis changed the highest line's Grüneisen parameter by 3% or less in 18, and by 10 and 14% in the other two.", "The k-points can move a metal's low modes far: in our tests a denser mesh raised one by half in one metal, and made a large imaginary one real in another.", "The values leave out spin–orbit coupling.", "The remaining notes are on the crystal's structure and ground state.", "r²SCAN puts Cu's and Ag's filled d levels too high, so such a compound's gap is typically 0.6 to 1.1 eV too narrow, and can close."], "caution": "Some of these results are doubtful; see the notes after them.", "structure": {"cell": {"a": 12.345, "b": 4.21, "c": 5.704}, "sites": [["Cu", "4c", 0.1635, 0.25, 0.1125], ["As", "4c", 0.0173, 0.25, 0.3758], ["Te", "4c", 0.3353, 0.25, 0.3639]], "relaxed_in": "r²SCAN", "starting_structure": "a calculated one from the Materials Project"}, "values": {"highest_mode_slope_cm-1_per_GPa": 6.0, "highest_mode_gruneisen_parameter": 1.46, "least_gruneisen_parameter_of_modes_from_50_cm-1": -1.1, "modes": [{"frequency_cm-1": 36, "symmetry": "Au", "allowed_in": "neither Raman nor infrared", "gruneisen_parameter": null, "slope_cm-1_per_GPa": null, "kinetic_energy_and_motion": "Te 42%, As 36%, Cu 22%"}, {"frequency_cm-1": 45, "symmetry": "B3g", "allowed_in": "Raman", "gruneisen_parameter": null, "slope_cm-1_per_GPa": null, "kinetic_energy_and_motion": "Te 63%, Cu 36%"}, {"frequency_cm-1": 55, "symmetry": "B1g", "allowed_in": "Raman", "gruneisen_parameter": -0.8, "slope_cm-1_per_GPa": -0.8, "kinetic_energy_and_motion": "Te 61%, Cu 39%"}, {"frequency_cm-1": 58, "symmetry": "B3u", "allowed_in": "infrared", "gruneisen_parameter": 0.0, "slope_cm-1_per_GPa": 0.0, "kinetic_energy_and_motion": "As 51%, Te 27%, Cu 22%"}, {"frequency_cm-1": 61, "symmetry": "Ag", "allowed_in": "Raman", "gruneisen_parameter": 0.2, "slope_cm-1_per_GPa": 0.2, "kinetic_energy_and_motion": "Te 59%, Cu 40%"}, {"frequency_cm-1": 65, "symmetry": "Au", "allowed_in": "neither Raman nor infrared", "gruneisen_parameter": -1.1, "slope_cm-1_per_GPa": -1.2, "kinetic_energy_and_motion": "As 64%, Te 21%, Cu 16%"}, {"frequency_cm-1": 72, "symmetry": "B2u", "allowed_in": "infrared", "gruneisen_parameter": -0.5, "slope_cm-1_per_GPa": -0.6, "kinetic_energy_and_motion": "As 72%, Te 17%"}, {"frequency_cm-1": 76, "symmetry": "Ag", "allowed_in": "Raman", "gruneisen_parameter": 0.0, "slope_cm-1_per_GPa": 0.0, "kinetic_energy_and_motion": "Te 55%, As 25%, Cu 20%"}, {"frequency_cm-1": 87, "symmetry": "B2g", "allowed_in": "Raman", "gruneisen_parameter": 0.7, "slope_cm-1_per_GPa": 1.0, "kinetic_energy_and_motion": "Te 66%, Cu 21%"}, {"frequency_cm-1": 91, "symmetry": "B1u", "allowed_in": "infrared", "gruneisen_parameter": 0.1, "slope_cm-1_per_GPa": 0.2, "kinetic_energy_and_motion": "Te 43%, Cu 32%, As 25%"}, {"frequency_cm-1": 96, "symmetry": "B1u", "allowed_in": "infrared", "gruneisen_parameter": 1.5, "slope_cm-1_per_GPa": 2.4, "kinetic_energy_and_motion": "As 43%, Cu 30%, Te 27%"}, {"frequency_cm-1": 106, "symmetry": "B2g", "allowed_in": "Raman", "gruneisen_parameter": 0.8, "slope_cm-1_per_GPa": 1.4, "kinetic_energy_and_motion": "Te 45%, Cu 41%"}, {"frequency_cm-1": 132, "symmetry": "B3u", "allowed_in": "infrared", "gruneisen_parameter": 1.6, "slope_cm-1_per_GPa": 3.5, "kinetic_energy_and_motion": "Te 53%, Cu 32%, As 15%"}, {"frequency_cm-1": 141, "symmetry": "B3g", "allowed_in": "Raman", "gruneisen_parameter": 2.5, "slope_cm-1_per_GPa": 5.9, "kinetic_energy_and_motion": "As 99%"}, {"frequency_cm-1": 145, "symmetry": "Ag", "allowed_in": "Raman", "gruneisen_parameter": 1.6, "slope_cm-1_per_GPa": 3.9, "kinetic_energy_and_motion": "Cu 64%, Te 20%, As 17%"}, {"frequency_cm-1": 150, "symmetry": "B2g", "allowed_in": "Raman", "gruneisen_parameter": 1.9, "slope_cm-1_per_GPa": 4.7, "kinetic_energy_and_motion": "Te 49%, Cu 40%"}, {"frequency_cm-1": 150, "symmetry": "B1g", "allowed_in": "Raman", "gruneisen_parameter": 2.3, "slope_cm-1_per_GPa": 5.8, "kinetic_energy_and_motion": "As 97%"}, {"frequency_cm-1": 158, "symmetry": "B2g", "allowed_in": "Raman", "gruneisen_parameter": 2.2, "slope_cm-1_per_GPa": 5.8, "kinetic_energy_and_motion": "Cu 79%, Te 16%"}, {"frequency_cm-1": 163, "symmetry": "B3u", "allowed_in": "infrared", "gruneisen_parameter": 2.0, "slope_cm-1_per_GPa": 5.4, "kinetic_energy_and_motion": "Cu 63%, Te 31%"}, {"frequency_cm-1": 169, "symmetry": "B1u", "allowed_in": "infrared", "gruneisen_parameter": 2.4, "slope_cm-1_per_GPa": 6.7, "kinetic_energy_and_motion": "Cu 54%, Te 40%"}, {"frequency_cm-1": 173, "symmetry": "Ag", "allowed_in": "Raman", "gruneisen_parameter": 2.35, "slope_cm-1_per_GPa": 6.8, "kinetic_energy_and_motion": "Cu 59%, Te 39%"}, {"frequency_cm-1": 184, "symmetry": "B1u", "allowed_in": "infrared", "gruneisen_parameter": 1.6, "slope_cm-1_per_GPa": 4.9, "kinetic_energy_and_motion": "Cu 40%, As 40%, Te 21%"}, {"frequency_cm-1": 186, "symmetry": "Au", "allowed_in": "neither Raman nor infrared", "gruneisen_parameter": 2.47, "slope_cm-1_per_GPa": 7.6, "kinetic_energy_and_motion": "Cu 63%, Te 37%"}, {"frequency_cm-1": 189, "symmetry": "B2u", "allowed_in": "infrared", "gruneisen_parameter": 2.24, "slope_cm-1_per_GPa": 7.0, "kinetic_energy_and_motion": "Cu 65%, Te 35%"}, {"frequency_cm-1": 189, "symmetry": "B3u", "allowed_in": "infrared", "gruneisen_parameter": 1.57, "slope_cm-1_per_GPa": 4.9, "kinetic_energy_and_motion": "As 42%, Cu 36%, Te 23%"}, {"frequency_cm-1": 189, "symmetry": "B1g", "allowed_in": "Raman", "gruneisen_parameter": 2.29, "slope_cm-1_per_GPa": 7.2, "kinetic_energy_and_motion": "Cu 60%, Te 37%"}, {"frequency_cm-1": 190, "symmetry": "B3g", "allowed_in": "Raman", "gruneisen_parameter": 2.13, "slope_cm-1_per_GPa": 6.8, "kinetic_energy_and_motion": "Cu 63%, Te 36%"}, {"frequency_cm-1": 200, "symmetry": "B2g", "allowed_in": "Raman", "gruneisen_parameter": 1.03, "slope_cm-1_per_GPa": 3.4, "kinetic_energy_and_motion": "As 77%, Te 22%"}, {"frequency_cm-1": 205, "symmetry": "B3u", "allowed_in": "infrared", "gruneisen_parameter": 1.98, "slope_cm-1_per_GPa": 6.8, "kinetic_energy_and_motion": "As 58%, Cu 24%, Te 19%; stretches Cu–As"}, {"frequency_cm-1": 205, "symmetry": "Ag", "allowed_in": "Raman", "gruneisen_parameter": 1.07, "slope_cm-1_per_GPa": 3.6, "kinetic_energy_and_motion": "As 74%, Te 25%"}, {"frequency_cm-1": 208, "symmetry": "B1u", "allowed_in": "infrared", "gruneisen_parameter": 1.86, "slope_cm-1_per_GPa": 6.5, "kinetic_energy_and_motion": "As 58%, Te 21%, Cu 21%; stretches Cu–As"}, {"frequency_cm-1": 243, "symmetry": "B2g", "allowed_in": "Raman", "gruneisen_parameter": 1.55, "slope_cm-1_per_GPa": 6.3, "kinetic_energy_and_motion": "As 81%, Cu 18%; stretches Cu–As"}, {"frequency_cm-1": 246, "symmetry": "Ag", "allowed_in": "Raman", "gruneisen_parameter": 1.46, "slope_cm-1_per_GPa": 6.0, "kinetic_energy_and_motion": "As 81%, Cu 17%; stretches Cu–As"}], "bulk_modulus_GPa": 60, "percent_change_of_axes_for_1_percent_of_volume": {"a": 0.29, "b": 0.28, "c": 0.43}}, "ground_state": {"method": "r²SCAN", "program": "dft", "energy_above_hull_meV_per_atom": 0, "magnetic_order": "none"}, "notes_on_the_results": {"notes": ["If it's really a metal, free electrons largely hide the infrared lines.", "A separate calculation of its harmonic spectrum, by frozen waves, found no imaginary mode at its own wavevectors."]}, "run_times": {"this_property": ["r²SCAN relaxation in a fixed cell, 8 runs (12 atoms, 288 k-points): from 11 s (1 step) to 55 s (5 steps) on 16 vCPUs, summing to 4.0 min.", "r²SCAN DFPT Γ-point phonons with their ground state, 3 runs (12 atoms, 288 k-points): 36 to 57 min each on 16 vCPUs (Intel Xeon), summing to 2.4 h.", "Together these used 39 vCPU-hours."]}}